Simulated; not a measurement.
{"material": "amorphous Ta₃₂Zr₃₁Hf₂₅Si₁₂ oxide", "family": "amorphous high-κ oxides", "design": {"base": "Ta", "second": "Hf", "second_percent": 25, "third": "Zr", "third_percent": 31, "fourth": "Si", "fourth_percent": 12, "nitrogen": 0}, "nominal_atomic_percent": {"Hf": 7.91, "O": 68.35, "Si": 3.8, "Ta": 10.13, "Zr": 9.81}, "method": "One cell of this glass, which learned potentials quenched from the melt and DFT then relaxed. One cell's values scatter about the glass's. Springs kept the hot anions from pairing. So fast a quench leaves more disorder than a real glass has, and the composition may really crystallise or unmix. VASP then calculated the cells in r²SCAN+rVV10 at one k-point, without spin. A learned potential proposes how the ions follow a strain or a field, and directions in which it slides are pinned. That can leave one cell's modulus a fifth too high. The moduli are Voigt's averages, an upper bound. Neighbours are counted within 1.32 times the cation's usual distance to its three nearest anions, and their means are over the cations. The mean bond length averages each kind of bond's median. The formation energy is from the elements' crystals and molecules, with no correction. The electrons' responses are plain r²SCAN's. The spectrum is of independent electrons on a finer mesh, with the empty bands raised by HSE06's shift. Tauc's line is fitted where α is 30,000 to 200,000 per cm, and no gap is given where it ends well below the cells' lowest transitions. The index is at 633 nm, from ε∞ in a finite field, with that spectrum's dispersion.", "check_against_measurements": {"summary": "Against measurements on dense films and bulk glasses of oxides and oxynitrides, this method's mean error, and its root-mean-square error in a change, were: density 1% low and 5% (45 cases); Young's modulus 18% low and 21% (29 cases); index 1% high and 3% (34 cases); dielectric constant κ 3% low and 37% (76 cases); Tauc gap 13% low and 23% (31 cases, and 1 with no value). Over amorphous materials of all sorts, they were 1% high and 2% for 50 bond lengths, and 1% high and 13% for 53 coordination numbers. No formation energy or thermal conductivity was compared.", "properties": {"density": {"bar": "met", "least_change_taken_as_resolved": "12%"}, "Young's modulus": {"bar": "missed, with an error in a change of 21% (23% among films), against a bar of 11% and 64% for predicting no change", "least_change_taken_as_resolved": "26%"}, "refractive index": {"bar": "missed, with an error in a change of 4.1% among films, against a bar of 3.5% and 19% for predicting no change", "least_change_taken_as_resolved": "7%"}, "dielectric constant κ": {"bar": "missed, with an error in a change of 37% (45% among films), against a bar of 15% and 90% for predicting no change", "least_change_taken_as_resolved": "57%"}, "Tauc gap": {"bar": "missed, with an error in a change of 23%, against a bar of 9% and 39% for predicting no change", "least_change_taken_as_resolved": "26%"}, "mean bond length": {"bar": "missed, with an error in a change of 2.7% among films, against a bar of 2% and 22% for predicting no change", "least_change_taken_as_resolved": "4%"}, "mean coordination number": {"bar": "missed, with an error in a change of 13% (15% among films), against a bar of 10% and 69% for predicting no change", "least_change_taken_as_resolved": "17%"}}}, "known_limit": "In the comparison with measurements, five of nine films with much La or Zr had a calculated κ of 1.6 to 1.8 times the measured one, though two of LaLuO₃ had a third too little. So a rise in κ that comes from adding either may not be real.", "atoms_in_the_cell": {"Hf": 8, "O": 69, "Si": 4, "Ta": 10, "Zr": 10}, "density_g_per_cm3": 6.535, "youngs_modulus_gpa": 82.947, "mean_coordination": 5.75, "mean_bond_length_angstrom": 2.012, "formation_energy_ev_per_atom": -3.341, "bulk_modulus_gpa": 59.072, "shear_modulus_gpa": 32.76, "failures": [], "structure_from_the_learned_potential": {"cubic_cell_side_angstrom": 11.156, "positions_angstrom": {"Hf": [[11.134, 7.048, 9.526], [3.746, 6.583, 7.382], [10.487, 1.335, 7.381], [7.466, 1.951, 10.167], [6.909, 2.471, 4.049], [6.331, 4.397, 7.564], [3.96, 3.419, 5.478], [1.303, 9.102, 6.422]], "O": [[9.249, 6.447, 9.01], [5.053, 5.316, 6.069], [6.84, 6.573, 3.751], [1.059, 0.023, 7.329], [3.564, 10.629, 9.081], [6.8, 0.114, 9.94], [4.085, 9.077, 11.149], [0.272, 0.481, 10.329], [1.335, 5.797, 8.963], [1.028, 3.391, 10.732], [0.619, 6.5, 4.019], [3.296, 8.021, 8.72], [7.641, 9.912, 1.456], [9.923, 4.803, 2.862], [8.742, 10.036, 3.627], [3.494, 4.035, 10.161], [4.658, 0.753, 6.633], [0.225, 2.711, 8.564], [3.145, 9.925, 6.431], [6.829, 3.659, 2.374], [2.55, 1.913, 5.386], [2.672, 4.664, 6.933], [10.313, 6.158, 0.136], [6.938, 4.725, 9.622], [4.791, 6.652, 11.043], [6.614, 10.539, 7.421], [3.462, 7.813, 2.126], [9.26, 1.512, 9.085], [6.738, 0.615, 5.102], [2.227, 10.555, 1.378], [10.573, 9.566, 5.707], [1.114, 0.197, 3.806], [8.759, 1.276, 0.458], [8.345, 9.279, 8.911], [5.839, 2.827, 11.006], [11.113, 4.48, 5.752], [4.835, 2.746, 3.807], [8.984, 7.4, 2.618], [9.145, 3.599, 10.536], [2.798, 4.637, 4.375], [4.686, 4.583, 1.325], [5.705, 8.94, 9.184], [7.611, 5.857, 0.754], [10.894, 2.328, 1.255], [2.982, 2.245, 8.107], [1.501, 8.967, 4.465], [0.361, 8.599, 2.188], [6.596, 1.163, 2.335], [8.999, 11.071, 7.018], [4.961, 7.962, 6.399], [2.935, 2.444, 1.6], [8.878, 1.754, 3.518], [6.095, 2.941, 6.029], [1.964, 7.107, 6.379], [5.992, 8.094, 1.736], [4.224, 10.337, 3.887], [6.515, 8.931, 4.502], [7.538, 5.669, 6.886], [1.287, 5.197, 1.682], [8.089, 4.11, 4.522], [10.32, 10.891, 1.859], [0.61, 8.55, 10.569], [8.79, 2.296, 6.384], [4.857, 5.436, 8.599], [8.249, 8.071, 6.27], [0.831, 2.881, 3.499], [6.729, 2.368, 8.294], [10.965, 8.37, 7.866], [11.069, 1.765, 5.477]], "Si": [[1.23, 1.63, 4.504], [4.124, 9.139, 9.541], [6.884, 10.005, 8.965], [4.592, 7.852, 0.964]], "Ta": [[3.042, 0.476, 7.56], [5.089, 4.818, 10.646], [7.266, 1.196, 6.807], [1.447, 5.504, 5.335], [8.635, 5.401, 10.437], [9.304, 9.153, 7.227], [7.458, 8.585, 2.857], [10.619, 2.153, 10.491], [8.39, 0.382, 2.102], [1.318, 3.351, 1.565]], "Zr": [[10.976, 6.552, 2.156], [9.934, 3.345, 4.47], [10.795, 9.882, 3.64], [0.556, 10.153, 0.53], [1.962, 3.882, 8.873], [6.576, 6.951, 5.671], [5.132, 10.09, 5.591], [7.928, 5.281, 2.714], [4.974, 2.692, 1.732], [2.745, 9.477, 2.942]]}}, "structure_relaxed_by_dft": {"cubic_cell_side_angstrom": 11.089, "positions_angstrom": {"Hf": [[0.076, 6.974, 9.466], [3.629, 6.571, 7.398], [10.416, 1.331, 7.331], [7.44, 1.928, 10.093], [6.864, 2.437, 4.077], [6.223, 4.347, 7.534], [3.917, 3.474, 5.44], [1.305, 9.11, 6.441]], "O": [[9.314, 6.324, 8.871], [4.956, 5.294, 6.046], [6.809, 6.502, 3.691], [1.1, 0.083, 7.322], [3.538, 10.691, 9.046], [6.828, 0.089, 9.716], [3.967, 9.066, 0.006], [0.218, 0.486, 10.223], [1.562, 5.834, 8.901], [1.007, 3.476, 10.662], [0.491, 6.524, 4.035], [3.139, 8.124, 8.615], [7.633, 9.803, 1.392], [9.896, 4.727, 2.796], [8.633, 9.934, 3.612], [3.467, 3.934, 10.245], [4.84, 0.674, 6.72], [0.329, 2.685, 8.484], [3.139, 9.968, 6.364], [6.861, 3.551, 2.335], [2.588, 1.841, 5.395], [2.581, 4.658, 6.838], [10.273, 6.13, 0.111], [6.868, 4.763, 9.532], [4.633, 6.625, 10.981], [6.649, 10.222, 7.275], [3.363, 7.796, 2.146], [9.212, 1.669, 9.004], [6.728, 0.563, 5.06], [2.188, 10.563, 1.347], [10.5, 9.615, 5.753], [1.147, 0.166, 3.78], [8.707, 1.232, 0.438], [8.263, 9.014, 8.91], [5.83, 2.815, 10.921], [11.0, 4.446, 5.724], [4.804, 2.775, 3.774], [8.949, 7.329, 2.566], [9.063, 3.604, 10.557], [2.731, 4.651, 4.301], [4.74, 4.561, 1.385], [5.589, 8.857, 9.165], [7.531, 5.864, 0.717], [10.872, 2.307, 1.24], [3.213, 2.387, 7.932], [1.462, 8.925, 4.489], [0.391, 8.594, 2.185], [6.512, 1.1, 2.33], [8.927, 10.976, 7.189], [4.899, 7.903, 6.392], [2.932, 2.413, 1.572], [8.819, 1.711, 3.497], [5.986, 2.917, 5.993], [1.928, 7.1, 6.324], [5.895, 8.061, 1.707], [4.205, 10.313, 3.847], [6.44, 8.814, 4.458], [7.444, 5.609, 6.853], [1.347, 5.22, 1.698], [8.038, 4.088, 4.501], [10.262, 10.849, 1.917], [0.615, 8.491, 10.526], [8.679, 2.181, 6.307], [4.691, 5.331, 8.573], [8.256, 7.958, 6.147], [0.877, 2.852, 3.486], [6.706, 2.372, 8.232], [10.926, 8.303, 7.838], [11.016, 1.732, 5.435]], "Si": [[1.261, 1.598, 4.487], [4.015, 9.17, 9.49], [6.841, 9.811, 8.875], [4.476, 7.832, 0.97]], "Ta": [[3.092, 0.569, 7.469], [5.057, 4.802, 10.628], [7.166, 1.076, 6.817], [1.387, 5.496, 5.298], [8.583, 5.399, 10.338], [9.23, 9.027, 7.214], [7.403, 8.478, 2.808], [10.582, 2.2, 10.41], [8.317, 0.354, 2.086], [1.349, 3.362, 1.558]], "Zr": [[10.956, 6.548, 2.124], [9.881, 3.31, 4.415], [10.694, 9.807, 3.669], [0.521, 10.129, 0.525], [2.054, 3.865, 8.823], [6.508, 6.882, 5.619], [5.115, 9.979, 5.549], [7.901, 5.198, 2.651], [4.975, 2.625, 1.718], [2.676, 9.496, 2.945]]}}, "run_times": ["melt and quench on the learned potential PET-MAD-S 1.6 (with VASP's single points, to correct its pressure), 6 runs (98 to 101 atoms): 6,723 to 8,337 s each on 4 vCPUs (AMD EPYC).", "r²SCAN+rVV10 relaxation in VASP, 6 runs (98 to 101 atoms): 375 to 1,309 s each on 16 vCPUs (AMD EPYC, Intel Xeon).", "r²SCAN response to a field in VASP, 4 runs (98 to 101 atoms): 1,952 to 2,870 s each on 16 vCPUs (AMD EPYC).", "r²SCAN+rVV10 force constants in VASP, 4 runs (98 to 101 atoms): 676 to 858 s each on 16 vCPUs (AMD EPYC, Intel Xeon).", "r²SCAN+rVV10 elastic constants in VASP, 6 runs (98 to 101 atoms): 1,033 to 1,793 s each on 16 vCPUs (AMD EPYC, Intel Xeon).", "HSE06 levels in VASP, 4 runs (98 to 101 atoms): 238 to 367 s each on 16 vCPUs (AMD EPYC, Intel Xeon).", "r²SCAN optical spectrum in VASP, 4 runs (98 to 101 atoms): 762 to 871 s each on 16 vCPUs (AMD EPYC)."]}